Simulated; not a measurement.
{"formula": "Tb2O2Se", "space_group": "P-3m1", "property": "refractive index and optical absorption", "method": {"name": "r²SCAN by independent particles, moved to HSE06's gap, without excitons, local fields, phonons or spin–orbit coupling", "program": "our DFT code", "known_error": "We have no test with 4f electrons held in the core, and in our tests on 54 other crystals with direct gaps over 1.2 eV, it missed the refractive index measured below the gap by 3% on average."}, "notes": ["The 4f electrons of Tb are held in the core, so every transition from or to them is missing, and the real crystal can absorb light below these onsets.", "The onsets share the error of HSE06's gap. In our tests on six semiconductors with 4f electrons in the core, HSE06's gap was narrower than the measured one, mostly an edge of absorption, by 0.35 eV on average and by up to 0.6.", "The remaining notes are on the crystal's structure and ground state.", "Tb is calculated as trivalent, with its 4f electrons held in the core, so their moment and levels are left out. Its PAW file is pslibrary's, regenerated with an added f projector that was set by agreement with VASP.", "Tb's filled 4f level can really lie above the anions' bands, and narrow the gap greatly.", "The gap in r²SCAN is usually too narrow, unless a real 4f level lies inside it."], "values": {"refractive_index_at_long_wavelengths": 2.25, "electronic_permittivity": 5.06, "refractive_index_at_589_nm": 2.32, "refractive_index_at_589_nm_by_polarisation": {"across c": 2.31, "along c": 2.34}, "birefringence_at_long_wavelengths": 0.035, "birefringence_at_589_nm": 0.035, "abbe_number": 24, "onset_of_direct_absorption_at_1_per_μm_eV": 4.12, "onset_above_band_gap_eV": 0.99, "onset_of_direct_absorption_at_10_per_μm_eV": 4.81, "direct_absorption_at_589_nm_per_μm": 0, "efficiency_of_an_ideal_solar_cell_0.5_μm_thick_by_direct_absorption_percent": 0.1}, "structure": {"cell": {"a": 3.85, "c": 6.822}, "sites": [["Tb", "2d", "1/3", "2/3", 0.2907], ["O", "2d", "1/3", "2/3", 0.6253], ["Se", "1a", 0, 0, 0]], "relaxed_in": "r²SCAN", "starting_structure": "a calculated one from the Materials Project"}, "ground_state": {"method": "r²SCAN", "program": "our DFT code", "energy_above_hull_meV_per_atom": 0, "magnetic_order_without_4f_moments": "none"}, "notes_on_the_results": {"notes": ["Every transition is moved up by 0.51 eV, which makes the least direct gap 3.38 eV, as in HSE06. The band gap in HSE06 is 3.13 eV, and without phonons nothing is absorbed between the two.", "The transition across r²SCAN's least direct gap, at Γ, is weak: its Kane energy 2|p|²/m is 0.03 eV, as a mean over polarisations (0.05 across c and 0.00 along c). That is summed over the 2 transitions within about 0.03 eV of the lowest. The first transition at that point whose mean Kane energy is 1 eV or more lies 0.82 eV higher.", "Direct absorption that is under 1 per μm, but can still matter in a thick piece, begins at the least direct gap of 3.38 eV.", "Some polarisation reaches 1 per μm at 4.09 eV, and at 4.20 eV all of them do, a spread of 0.12 eV. By axis, it is first reached at 4.09 eV across c and 4.20 eV along c.", "Up to 10 eV, the mean ε₂, smoothed by 0.1 eV, has a peak of 12 at 7.7 eV.", "Sunlight (AM1.5G) offers 1.3 mA/cm² above the band gap of 3.13 eV, of which a film 500 nm thick on a mirror, with no reflection at its front, absorbs 0.0 by direct transitions. With only the radiative loss of a perfect absorber with that gap, a film's efficiency would be 0.1%."]}, "run_times": {"this_property": ["Our DFT code, HSE06 single point (5 atoms, 144 k-points): 14 s on 16 vCPUs (Intel Xeon 6975P-C).", "Our DFT code, r²SCAN single point with independent-particle optics (5 atoms, 243 k-points, 54 bands, k·p interpolation between the k-points): 39 s on 4 vCPUs (Intel Xeon).", "Our DFT code, r²SCAN single point with independent-particle optics (5 atoms, 243 k-points, 1 k-point for the optics, 20 empty bands): 8 s on 4 vCPUs (Intel Xeon).", "Together these used 6.9 vCPU-minutes."]}}